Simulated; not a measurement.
{"formula": "C9H10N4O4", "space_group": "P-1", "property": "refractive index and optical absorption", "method": {"name": "r²SCAN+rVV10 by independent particles, moved to HSE06's gap, without excitons, local fields, phonons or spin–orbit coupling", "program": "dft", "known_error": "In our tests on three crystals of molecules or rare-gas atoms the refractive index was 6 to 9% too high, partly because their relaxed cells are denser than the measured ones."}, "notes": ["Local fields, which are strong in a molecule or a molecular ion, would lower the index most along its bonds, and can halve the birefringence, though they hardly changed a carbonate's.", "The onsets rest on HSE06's gap, which is too narrow in such crystals, and leave out excitons, which lower a real edge and so take back much of that error, or reverse it. In our two tests, that gap lay 0.3 and 0.4 eV above the measured edge of absorption."], "caution": "The crystal's structure or ground state is in some doubt; see the notes after the results.", "structure": {"cell": {"a": 6.946, "b": 8.082, "c": 9.933, "alpha": 67.07, "beta": 88.18, "gamma": 76}, "sites": [["C", "2i", 0.0055, 0.2594, 0.4971], ["C", "2i", 0.026, 0.3226, 0.3426], ["C", "2i", 0.1009, 0.7028, 0.7489], ["C", "2i", 0.1544, 0.8233, 0.4485], ["C", "2i", 0.2031, 0.1621, 0.9775], ["C", "2i", 0.2308, 0.228, 0.818], ["C", "2i", 0.25, 0.7893, 0.6894], ["C", "2i", 0.2786, 0.8478, 0.5391], ["C", "2i", 0.4085, 0.3013, 0.7626], ["H", "2i", 0.062, 0.1241, 1.002], ["H", "2i", 0.0829, 0.6542, 0.8654], ["H", "2i", 0.1717, 0.8696, 0.3321], ["H", "2i", 0.2123, 0.2686, 0.0174], ["H", "2i", 0.2451, 0.3305, 0.5463], ["H", "2i", 0.3255, 0.0422, 0.0368], ["H", "2i", 0.3706, 0.4338, 0.6677], ["H", "2i", 0.3977, 0.9136, 0.4951], ["H", "2i", 0.4854, 0.3204, 0.8471], ["H", "2i", 0.5124, 0.2028, 0.7276], ["O", "2i", 0.183, 0.4744, 0.1414], ["O", "2i", 0.2991, 0.4325, 0.3548], ["O", "2i", 0.3525, 0.7693, 0.9141], ["O", "2i", 0.4911, 0.0985, 0.2748], ["N", "2i", 0.0998, 0.2137, 0.7366], ["N", "2i", 0.1304, 0.2737, 0.5902], ["N", "2i", 0.1776, 0.4153, 0.2747], ["N", "2i", 0.3786, 0.8209, 0.7831]], "relaxed_in": "r²SCAN+rVV10", "starting_structure": "a measured one from the Crystallography Open Database"}, "values": {"refractive_index_at_long_wavelengths": 1.95, "electronic_permittivity": 3.79, "refractive_index_at_589_nm": 2.16, "refractive_index_at_589_nm_by_polarisation": {"at 39° from b": 1.5, "at 48° from a": 2.15, "at 37° from c": 2.68}, "birefringence_at_long_wavelengths": 0.826, "birefringence_at_589_nm": 1.181, "abbe_number": null, "onset_of_direct_absorption_at_1_per_μm_eV": 2.66, "onset_above_band_gap_eV": 0.01, "onset_of_direct_absorption_at_10_per_μm_eV": 2.79, "direct_absorption_at_589_nm_per_μm": 0, "efficiency_of_an_ideal_solar_cell_0.5_μm_thick_by_direct_absorption_percent": 8.7}, "ground_state": {"method": "r²SCAN+rVV10", "program": "dft", "energy_above_hull_meV_per_atom": 462, "magnetic_order": "none"}, "notes_on_the_results": {"notes": ["Every transition is moved up by 0.74 eV, which makes the least direct gap 2.66 eV, as in HSE06. That is also its band gap, to within 0.02 eV.", "The transition across r²SCAN+rVV10's least direct gap, at Γ, is weak: its Kane energy 2|p|²/m is 0.30 eV, as a mean over polarisations. The first transition at that point whose mean Kane energy is 1 eV or more lies 0.47 eV higher.", "Some polarisation reaches 1 per μm at 2.66 eV, and at 3.16 eV all of them do, a spread of 0.50 eV. The first polarisation lies at 47° from a and the last at 43° from b, 81° apart.", "Up to 10 eV, the mean ε₂, smoothed by 0.1 eV, has 5 peaks, of which the lowest in energy and the most prominent are 10 at 3.2 eV, 3.7 at 5.5 eV, 2.4 at 6.7 eV and 1.4 at 7.9 eV.", "The mean index rises by 0.3524 from 656 to 486 nm, for an Abbe number of 3.3, which doesn't count, since the crystal absorbs at or near those wavelengths.", "Sunlight (AM1.5G) offers 4.5 mA/cm² above the band gap of 2.65 eV, of which a film 500 nm thick on a mirror, with no reflection at its front, absorbs 4.0. With only the radiative loss of a perfect absorber with that gap, a film's efficiency would be 8.7%.", "The remaining notes are on the crystal's structure and ground state.", "In our tests on crystals of molecules, so narrow a gap in r²SCAN+rVV10 was typically 25 to 40% narrower than HSE06's, which may itself be too narrow."]}, "run_times": {"this_property": ["HSE06 single point with band energies (54 atoms, 24 k-points, bands at 4 k-points): 21 s on 32 vCPUs (AMD EPYC).", "r²SCAN+rVV10 single point with independent-particle optics (54 atoms, 45 k-points, 215 bands, k·p interpolation between the k-points): 72 s on 16 vCPUs (Intel Xeon).", "r²SCAN+rVV10 single point with independent-particle optics (54 atoms, 45 k-points, 1 k-point for the optics, 69 empty bands): 54 s on 16 vCPUs (Intel Xeon).", "Together these used 45 vCPU-minutes."]}}